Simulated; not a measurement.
{"formula": "PtCu4Au4", "space_group": "I4/mmm", "property": "band gap", "method": {"name": "HSE06, without phonons or spin–orbit coupling", "program": "dft", "known_error": "In our tests HSE06 closed several narrow gaps, of up to 0.3 eV, and an optical one of 0.75 eV. A zero can also be false where the real crystal has a lower symmetry."}, "structure": {"cell": {"a": 8.486, "c": 3.68}, "sites": [["Pt", "2a", 0, 0, 0], ["Cu", "8h", 0.335, 0.335, 0], ["Au", "8i", 0.3208, 0, 0]], "relaxed_in": "r²SCAN", "starting_structure": "a calculated one from the Alexandria database"}, "values": {"band_gap_eV": 0.0, "band_gap_with_spin_orbit_eV": null}, "ground_state": {"method": "r²SCAN", "program": "dft", "energy_above_hull_meV_per_atom": 28, "band_gap_eV": 0.0, "band_gap_with_spin_orbit_eV": 0.0, "magnetic_order": "none"}, "notes_on_the_results": {"notes": ["HSE06 with spin–orbit coupling wasn't run, since so plain a metal would have no gap with it either."]}, "run_times": {"this_property": ["HSE06 single point with band energies (9 atoms, 192 k-points, bands at 6 k-points): 43 s on 16 vCPUs (AMD EPYC)."]}}